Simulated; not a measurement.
{"material": "amorphous Sc₀.₇Hf₀.₃O₁.₆₅ on Si", "family": "amorphous insulators on silicon, germanium and other cubic channels", "design": {"channel": "Si", "host": "Sc", "guest": "Hf", "share": 0.3, "nitrogen": 0}, "what": "one cell of amorphous Sc₀.₇Hf₀.₃O₁.₆₅", "formula": "Hf12Sc28O66", "method": "Quenched from the melt with the learned potential PET-MAD, which also gave the vibrations, and relaxed with its cell in r²SCAN (our DFT code). The gap with vibrations is from one snapshot, so its difference from the gap at rest is noisy. A gap is at Γ. It passes over one filled level for every 20 anions, and up to as many empty ones that are spread over fewer than ten atoms. Our DFT code is version 0.2.0, and VASP is version 6.6.1, in our patched build r10. PET-MAD gives forces in two ways, as the gradient of its energy and by a quicker direct prediction, which needn't agree with it. This cell was quenched with the gradient, and the glasses in the method's own check against measurements with the direct forces. The optical permittivity is from r²SCAN in VASP.", "check_against_measurements": {"summary": "This method failed its check, against internal photoemission from one group on 12 channels and photoemission from seven groups on silicon. Between channels, a change in the insulator's conduction edge over the channel's valence edge was 0.68 eV off (root mean square), where 0.5 was allowed and predicting no change gives 0.70. A change of insulator was 0.69 eV off for electrons, against 0.64, and 0.87 for holes, against 0.92. Without silica, both were about twice as far off as predicting no change. Against internal photoemission, the conduction edges of insulators other than silica lay 0.5 eV too low on silicon, on average, and 0.5 eV too high on germanium. Barriers for holes were 0.7 eV too high on average, and Al₂O₃'s and HfO₂'s on silicon 0.9 to 2.3 eV too high. Nine of the alloy channels weren't compared, SiGe among them. The channel's gap, which the barrier for electrons subtracts, is unchecked, as are the density, the permittivity and the bonds.", "properties": {}}, "caveats": ["By our own rule, a cell is partly crystallised if its cations' strongest Bragg peak is over half a perfect crystal's. Glassy ones have 0.15 to 0.4 of it, and some lie between.", "The hybrid's gaps of these glasses can miss those of real films by about 2 eV either way. Silica's is 9.9 eV against a measured 8.9 (Afanas'ev and Stesmans, 2000)."], "quench_ps": 13.8, "partly_crystallised": false, "density_g_cm3": 5.56, "optical_permittivity_zz": 4.169, "gap_ev": {"r2scan": 4.394, "hse06": 5.61, "dielectric_dependent_pbe0": 6.276, "dielectric_dependent_pbe0_with_vibrations": 5.822}, "cations": {"Hf": {"anions_around": 5.917, "median_bond_angstrom": 2.068}, "Sc": {"anions_around": 6.036, "median_bond_angstrom": 2.118}}, "largest_force_left_ev_angstrom": 0.057, "structure_from_learned_potential": {"lattice_angstrom": [[11.017, 0.0, 0.0], [0.0, 11.017, 0.0], [0.0, 0.0, 11.017]], "sites_fractional": [["O", 0.3242, 0.9157, 0.0656], ["Sc", 0.5441, 0.1995, 0.7123], ["O", 0.0255, 0.8292, 0.2883], ["O", 0.3909, 0.1517, 0.333], ["Hf", 0.323, 0.5005, 0.0842], ["Hf", 0.0526, 0.4235, 0.15], ["Hf", 0.6565, 0.7383, 0.8361], ["Sc", 0.0164, 0.991, 0.2011], ["Sc", 0.1622, 0.9343, 0.4249], ["Sc", 0.1487, 0.3921, 0.8639], ["O", 0.0547, 0.02, 0.0284], ["O", 0.2323, 0.0569, 0.5507], ["O", 0.8426, 0.4208, 0.7466], ["O", 0.0016, 0.5252, 0.5151], ["O", 0.7142, 0.1481, 0.7128], ["O", 0.8004, 0.9252, 0.576], ["O", 0.7921, 0.6215, 0.2032], ["Sc", 0.9914, 0.1839, 0.0088], ["O", 0.2297, 0.4206, 0.2224], ["O", 0.1493, 0.5206, 0.0143], ["O", 0.9818, 0.3739, 0.9774], ["O", 0.9896, 0.0669, 0.7017], ["O", 0.7186, 0.3901, 0.0498], ["Sc", 0.2213, 0.2396, 0.2873], ["O", 0.044, 0.8521, 0.8397], ["O", 0.5808, 0.6552, 0.2856], ["O", 0.8235, 0.881, 0.1359], ["O", 0.8896, 0.1286, 0.1848], ["O", 0.0929, 0.7753, 0.0663], ["O", 0.4481, 0.4921, 0.7266], ["O", 0.8553, 0.173, 0.8877], ["O", 0.1868, 0.0448, 0.263], ["Sc", 0.1612, 0.1321, 0.714], ["Sc", 0.1171, 0.6713, 0.5801], ["Sc", 0.6412, 0.5032, 0.1965], ["Sc", 0.4125, 0.7607, 0.0058], ["O", 0.5293, 0.2921, 0.5462], ["O", 0.6988, 0.6685, 0.665], ["O", 0.7665, 0.8931, 0.8314], ["Sc", 0.1687, 0.7142, 0.2373], ["O", 0.5529, 0.9472, 0.2043], ["Sc", 0.4085, 0.4508, 0.5566], ["Sc", 0.6403, 0.6761, 0.4686], ["O", 0.402, 0.5926, 0.9353], ["O", 0.0951, 0.2478, 0.1528], ["O", 0.7179, 0.1297, 0.3758], ["O", 0.9064, 0.6223, 0.9679], ["Sc", 0.5133, 0.4565, 0.8894], ["Hf", 0.3751, 0.1645, 0.5117], ["O", 0.3504, 0.2126, 0.7101], ["Sc", 0.577, 0.2649, 0.0952], ["Sc", 0.8933, 0.8608, 0.4257], ["Hf", 0.3578, 0.1828, 0.9096], ["O", 0.9785, 0.0322, 0.388], ["O", 0.2462, 0.5354, 0.5706], ["Sc", 0.3326, 0.6383, 0.7608], ["Sc", 0.6564, 0.7875, 0.1938], ["O", 0.6697, 0.1117, 0.0548], ["Sc", 0.8891, 0.5471, 0.3513], ["O", 0.0407, 0.8521, 0.5552], ["O", 0.6205, 0.3399, 0.2698], ["Sc", 0.7291, 0.0338, 0.2131], ["Sc", 0.1291, 0.3903, 0.536], ["O", 0.7256, 0.8827, 0.3496], ["O", 0.3366, 0.8907, 0.3537], ["O", 0.032, 0.5919, 0.2342], ["Sc", 0.8838, 0.2277, 0.6992], ["Hf", 0.92, 0.205, 0.3605], ["O", 0.8395, 0.6895, 0.4626], ["O", 0.1625, 0.2016, 0.8945], ["Hf", 0.3825, 0.0048, 0.2167], ["O", 0.9537, 0.6856, 0.7038], ["O", 0.4052, 0.162, 0.0847], ["Sc", 0.0744, 0.673, 0.8926], ["Hf", 0.1772, 0.9139, 0.9502], ["Sc", 0.4123, 0.9275, 0.7134], ["Hf", 0.9318, 0.891, 0.7019], ["Hf", 0.8426, 0.5642, 0.6222], ["Sc", 0.6503, 0.9749, 0.4919], ["O", 0.4877, 0.7849, 0.802], ["O", 0.2937, 0.3229, 0.4729], ["O", 0.1941, 0.7243, 0.4185], ["O", 0.0846, 0.2654, 0.4055], ["Hf", 0.7067, 0.0632, 0.8821], ["O", 0.6683, 0.5601, 0.8803], ["O", 0.5, 0.0501, 0.5898], ["Sc", 0.9216, 0.7284, 0.125], ["O", 0.5425, 0.8263, 0.514], ["O", 0.0824, 0.3039, 0.6911], ["O", 0.2765, 0.0109, 0.8219], ["O", 0.3294, 0.6688, 0.1531], ["Hf", 0.8218, 0.4651, 0.9272], ["O", 0.3052, 0.7815, 0.6348], ["O", 0.519, 0.0492, 0.8332], ["O", 0.478, 0.593, 0.4847], ["O", 0.8499, 0.2666, 0.5191], ["Sc", 0.6768, 0.3104, 0.4388], ["O", 0.5993, 0.7595, 0.0175], ["O", 0.1585, 0.5606, 0.7776], ["Sc", 0.3785, 0.7461, 0.468], ["O", 0.3199, 0.3671, 0.9341], ["O", 0.91, 0.3809, 0.2706], ["O", 0.7372, 0.4885, 0.4692], ["O", 0.4956, 0.4403, 0.0928], ["O", 0.5364, 0.2722, 0.8896], ["O", 0.2562, 0.7574, 0.8894]]}, "structure_after_r2scan": {"lattice_angstrom": [[11.013, -0.223, 0.092], [-0.223, 11.08, -0.109], [0.092, -0.109, 10.915]], "sites_fractional": [["O", 0.3237, 0.9131, 0.0689], ["Sc", 0.5466, 0.2007, 0.7104], ["O", 0.0284, 0.829, 0.2895], ["O", 0.3918, 0.1592, 0.3287], ["Hf", 0.324, 0.5046, 0.0867], ["Hf", 0.0534, 0.4211, 0.151], ["Hf", 0.6561, 0.7339, 0.8398], ["Sc", 0.0139, 0.9869, 0.1974], ["Sc", 0.1626, 0.9357, 0.4212], ["Sc", 0.1475, 0.3935, 0.8637], ["O", 0.0587, 0.0196, 0.0243], ["O", 0.227, 0.0647, 0.5447], ["O", 0.8423, 0.4169, 0.7449], ["O", 0.002, 0.5234, 0.5145], ["O", 0.7151, 0.1436, 0.7032], ["O", 0.8026, 0.9233, 0.5801], ["O", 0.7877, 0.6196, 0.2094], ["Sc", 0.9917, 0.1798, 0.0054], ["O", 0.2283, 0.4255, 0.2267], ["O", 0.1523, 0.5217, 0.0169], ["O", 0.9802, 0.3724, 0.978], ["O", 0.9892, 0.0632, 0.7036], ["O", 0.7172, 0.3895, 0.0531], ["Sc", 0.2246, 0.242, 0.2829], ["O", 0.0494, 0.8492, 0.8364], ["O", 0.5734, 0.6515, 0.2917], ["O", 0.8254, 0.8798, 0.1554], ["O", 0.8917, 0.1261, 0.1773], ["O", 0.0897, 0.7761, 0.0658], ["O", 0.4424, 0.4918, 0.7267], ["O", 0.8545, 0.1741, 0.8829], ["O", 0.1885, 0.0429, 0.2604], ["Sc", 0.1606, 0.1305, 0.7118], ["Sc", 0.1174, 0.6733, 0.5781], ["Sc", 0.6353, 0.5011, 0.2025], ["Sc", 0.4132, 0.7646, 0.0046], ["O", 0.5316, 0.2992, 0.5478], ["O", 0.7011, 0.6674, 0.6658], ["O", 0.7684, 0.8904, 0.8339], ["Sc", 0.1669, 0.7147, 0.2321], ["O", 0.5537, 0.9451, 0.2068], ["Sc", 0.4138, 0.4567, 0.553], ["Sc", 0.6449, 0.6981, 0.4803], ["O", 0.4024, 0.5945, 0.9358], ["O", 0.0984, 0.2479, 0.1485], ["O", 0.7184, 0.1242, 0.3715], ["O", 0.9064, 0.6191, 0.9698], ["Sc", 0.5082, 0.4572, 0.888], ["Hf", 0.3754, 0.17, 0.5101], ["O", 0.3532, 0.214, 0.711], ["Sc", 0.5737, 0.2644, 0.0909], ["Sc", 0.8908, 0.8591, 0.4244], ["Hf", 0.3497, 0.1884, 0.9073], ["O", 0.9728, 0.0319, 0.3833], ["O", 0.251, 0.542, 0.566], ["Sc", 0.3326, 0.6381, 0.7583], ["Sc", 0.6515, 0.7837, 0.2027], ["O", 0.6672, 0.111, 0.0486], ["Sc", 0.8868, 0.5431, 0.3529], ["O", 0.0397, 0.8516, 0.5515], ["O", 0.6142, 0.3359, 0.2704], ["Sc", 0.7267, 0.036, 0.2031], ["Sc", 0.1313, 0.3932, 0.5344], ["O", 0.7092, 0.8612, 0.3716], ["O", 0.3418, 0.9001, 0.3624], ["O", 0.027, 0.5917, 0.2308], ["Sc", 0.888, 0.2261, 0.6958], ["Hf", 0.9211, 0.2031, 0.3573], ["O", 0.8431, 0.6865, 0.4656], ["O", 0.158, 0.2058, 0.8914], ["Hf", 0.3845, 0.007, 0.218], ["O", 0.9553, 0.6826, 0.7036], ["O", 0.4029, 0.1603, 0.0807], ["Sc", 0.0744, 0.673, 0.8915], ["Hf", 0.182, 0.9141, 0.9478], ["Sc", 0.4287, 0.9191, 0.701], ["Hf", 0.9339, 0.8862, 0.703], ["Hf", 0.8407, 0.5593, 0.6224], ["Sc", 0.6557, 0.9837, 0.502], ["O", 0.4903, 0.7807, 0.8037], ["O", 0.2964, 0.326, 0.4734], ["O", 0.1958, 0.7253, 0.4143], ["O", 0.0862, 0.2667, 0.4017], ["Hf", 0.7062, 0.0595, 0.8735], ["O", 0.6707, 0.5561, 0.8804], ["O", 0.4995, 0.0607, 0.5815], ["Sc", 0.9192, 0.7236, 0.1296], ["O", 0.5345, 0.8396, 0.5467], ["O", 0.0843, 0.3021, 0.6884], ["O", 0.2764, 0.0163, 0.8224], ["O", 0.3312, 0.6736, 0.1555], ["Hf", 0.8214, 0.4611, 0.9275], ["O", 0.3003, 0.7812, 0.6357], ["O", 0.5259, 0.043, 0.8226], ["O", 0.4831, 0.6084, 0.4982], ["O", 0.8508, 0.2643, 0.5169], ["Sc", 0.6787, 0.307, 0.4359], ["O", 0.6009, 0.7578, 0.0209], ["O", 0.1564, 0.5579, 0.7762], ["Sc", 0.3762, 0.747, 0.4675], ["O", 0.3182, 0.3696, 0.9356], ["O", 0.909, 0.3761, 0.2712], ["O", 0.7399, 0.482, 0.4697], ["O", 0.4933, 0.4402, 0.0931], ["O", 0.5335, 0.2736, 0.8881], ["O", 0.2578, 0.7565, 0.8892]]}, "run_times": ["r²SCAN and HSE06 on the channel's crystal in our DFT code (8 atoms): 26 s on 16 vCPUs (Intel Xeon).", "melt and quench of the insulator on the channel with PET-MAD, 10 runs (218 atoms): 603 to 1,616 s each on 16 vCPUs (AMD EPYC, Intel Xeon).", "r²SCAN relaxation of the stack in our DFT code, 10 runs (218 atoms): 156 to 332 s each on 16 vCPUs (AMD EPYC, Intel Xeon).", "melt, quench and vibrations of the glass with PET-MAD, on its energy's gradient, 6 runs (106 atoms): 1,701 to 3,241 s each on 4 vCPUs (AMD EPYC, Intel Xeon).", "r²SCAN relaxation of the glass in our DFT code, 6 runs (106 atoms): 97 to 909 s each on 16 vCPUs (AMD EPYC, Intel Xeon).", "levels of the glass in our DFT code, once with HSE06 and twice with dielectric-dependent PBE0, 6 runs (106 atoms): 314 to 906 s each on 16 vCPUs (AMD EPYC, Intel Xeon)."]}